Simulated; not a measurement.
{"formula": "Cs3PaSn2S6", "space_group": "C2/m", "property": "electric field gradients and quadrupole couplings", "method": {"name": "r²SCAN+rVV10", "program": "dft", "known_error": "In our tests on 74 crystals, 83 quadrupole couplings of various elements lay typically 10% from the measured ones, and within 25% four times in five, though small ones can be far off."}, "notes": ["The gradients are for atoms at rest. Vzz is the tensor's principal value of largest size. A coupling is the size of eQVzz/h, for the isotope's tabulated quadrupole moment Q (Stone, IAEA, INDC(NDS)-0833, 2021). A site's number counts its element's sites in the structure's order. The gradients are calculated with harder PAW data than usual, which can change the gradients at elements other than Pa by about a tenth.", "Spin–orbit coupling is left out, which can move the gradients at and beside Pa and Sn. In our tests it moved some heavy elements' by next to nothing, and Bi's in Bi₂Se₃ by over half.", "The remaining notes are on the crystal's structure and ground state.", "Few compounds of Pa have been made, so a missing competing phase is likelier than usual.", "The gap in r²SCAN+rVV10 is typically 20 to 30% too narrow, by our tests.", "With spin–orbit coupling a gap in r²SCAN+rVV10 is usually too narrow, so it needn't be nearer the real one than the gap without."], "structure": {"cell": {"a": 7.319, "b": 12.618, "c": 8.192, "beta": 106.98}, "sites": [["Cs", "2a", 0, 0, 0], ["Cs", "4g", 0, 0.3221, 0], ["Pa", "2d", 0, 0.5, 0.5], ["Sn", "4h", 0, 0.1659, 0.5], ["S", "4i", 0.2568, 0, 0.6882], ["S", "8j", 0.2141, 0.3457, 0.682]], "relaxed_in": "r²SCAN+rVV10", "starting_structure": "a calculated one from the Alexandria database"}, "values": {"sites": {"Cs1": {"Vzz_1e21_V_per_m2": -15.7, "asymmetry": 0.14, "isotope": "133Cs", "quadrupole_coupling_size_MHz": 1.3, "highest_NQR_line_MHz": 0.279}, "Cs2": {"Vzz_1e21_V_per_m2": -15.0, "asymmetry": 0.09, "isotope": "133Cs", "quadrupole_coupling_size_MHz": 1.24, "highest_NQR_line_MHz": 0.266}, "Pa": {"Vzz_1e21_V_per_m2": 19.8, "asymmetry": 0.12, "Vzz_axis": "at 57° to its shortest bond (to S)"}, "Sn": {"Vzz_1e21_V_per_m2": -0.96, "asymmetry": 0.67}, "S1": {"Vzz_1e21_V_per_m2": -3.99, "asymmetry": 0.14, "isotope": "33S", "quadrupole_coupling_size_MHz": 6.7, "highest_NQR_line_MHz": 3.36}, "S2": {"Vzz_1e21_V_per_m2": -4.11, "asymmetry": 0.06, "isotope": "33S", "quadrupole_coupling_size_MHz": 6.89, "highest_NQR_line_MHz": 3.45}}}, "ground_state": {"method": "r²SCAN+rVV10", "program": "dft", "energy_above_hull_meV_per_atom": 23, "magnetic_order": "none"}, "run_times": {"this_property": ["r²SCAN+rVV10 single point with electric field gradients (12 atoms, 5×5×5 k-mesh, 800 eV cutoff): 43 s on 16 vCPUs (Intel Xeon)."]}}